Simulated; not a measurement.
{"formula": "ThS", "space_group": "Fm-3m", "property": "relaxed structure and ground state", "method": {"name": "r²SCAN+D4", "program": "dft", "in_general": "The crystal is relaxed with density functional theory in a plane-wave PAW code, using r²SCAN+D4, with spin. That is r²SCAN, a meta-GGA functional, with the D4 correction for dispersion forces. DFT starts from a learned potential's guess (PET-MAD or PET-OMat) where that lies near the starting structure, and from the starting structure too where the guess goes far. A few collinear magnetic orders are tried wherever a moment survives, and the relaxation keeps the starting symmetry unless such an order lowers it. All this is at 0 K, for perfectly ordered crystals, without zero-point energy, spin–orbit coupling or a Hubbard U. D4 adds an attraction between pairs of atoms, whose strength goes by their elements, their numbers of neighbours and their estimated charges, and a term for triples. For many elements the pairs' strength can change abruptly with the number of neighbours, which put steps of up to 40 meV per atom in the energies of their measured crystals as we scaled the cells. Such steps turned up with Be, Na, Mg, K, Ca, Cr, Mn, Fe, Co, Ni, Rb, Sr, Tc, Ru, Pd, In, Sn, Cs, Ba, Eu, Re, Os, Tl and Pb, though seldom with some of them. Smaller ones, of up to about 7 meV per atom, also turned up with some of the other elements, most often Mo and W."}, "notes": ["Thorium has no stable isotope, so this crystal is radioactive."], "values": {"volume_Å3_per_atom": 23.22, "density_g_per_cm3": 9.44, "formation_energy_eV_per_atom": -2.079, "band_gap_eV": 0.0, "magnetic_order": "none"}, "structure": {"cell": {"a": 5.706}, "sites": [["Th", "4a", 0, 0, 0], ["S", "4b", 0.5, 0.5, 0.5]], "relaxed_in": "r²SCAN+D4", "starting_structure": "a measured one from the Crystallography Open Database", "before_relaxation": {"space_group": "Fm-3m", "cell": {"a": 5.671}, "sites": [["Th", "4a", 0, 0, 0], ["S", "4b", 0.5, 0.5, 0.5]]}}, "measured": ["Measured at an unlisted temperature: a = 5.671 Å (Lovell et al., Journal of Nuclear Materials 39, 303, 1971; COD 1538652). The relaxed volume is 1.9% larger."], "notes_on_the_results": {"notes": ["Relaxed ThS: space group Fm-3m, 2 atoms in the primitive cell, 23.22 Å³ per atom, 9.44 g/cm³", "Neighbours: Th has 6 S at 2.85 Å [ThS₆ octahedron]. S has 6 Th at 2.85 Å.", "Formation energy: −2.079 eV per atom, from fcc Th (space group Fm-3m) and orthorhombic S₈ (space group Fddd).", "Magnetism: no moments. No lower state came from starting with parallel or opposed spins. The first, coarse run had moments, which died in the relaxation.", "Band gap (r²SCAN+D4): none, so it is a metal. The density of states at the Fermi level, averaged over about 0.1 eV, is 0.62 per eV per atom."]}, "run_times": {"this_calculation": ["r²SCAN+D4 single point, 8 runs: from 4 s (2 atoms, 11×11×11 k-mesh, light settings) to 9 s (4 atoms, 864 k-points, spin-polarised, light settings) on 4 vCPUs (Intel Xeon), summing to 49 s.", "r²SCAN+D4 relaxation, 3 runs (2 atoms, 4 steps): from 9 s (12×12×12 k-mesh, spin-polarised) to 10 s (17×17×17 k-mesh) on 4 vCPUs (Intel Xeon), summing to 29 s.", "r²SCAN+D4 single point with band energies (2 atoms, 1,024 k-points, bands at 145 k-points): 6 s on 4 vCPUs (Intel Xeon).", "Together these used 5.6 vCPU-minutes."]}}